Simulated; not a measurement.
{"formula": "BaGa2SiS6", "space_group": "P1", "property": "Pockels effect", "method": {"name": "r²SCAN perturbation theory for χ⁽²⁾, the Raman tensors, the Born charges and the vibrations at Γ, in a clamped cell at 0 K and at low optical frequency", "program": "The DFT code, with our own scripts for combining those by Veithen, Gonze and Ghosez's formula", "known_error": "In our tests on ten bulk crystals with gaps over 1.5 eV in r²SCAN, a main entry was typically 16% from the measured one and 0.6 to 1.3 times it, but three or four times off against films of AlN and GaN, and other entries were rougher."}, "notes": ["r is in Voigt's notation, with x along a and y in the plane of a and b. Symmetry gives the entries that aren't listed, and all change sign in the inverted crystal.", "Each largest value is over all polarisations of the light and directions of the field. The field's sense, which isn't given, is the one that makes r positive, and its parts' signs follow that.", "A field E changes the refractive index n by −n³rE/2.", "The electrons' and the ions' parts are given for the six largest entries only.", "The remaining notes are on the crystal's structure and ground state.", "The gap in r²SCAN is typically 20 to 30% too narrow, by our tests."], "structure": {"cell": {"a": 6.167, "b": 6.251, "c": 6.412, "alpha": 99.25, "beta": 104.03, "gamma": 98.06}, "sites": [["Ba", "1a", 0, 0, 0], ["Ga", "1a", 0.5269, 0.3882, 0.8246], ["Ga", "1a", 0.7881, 0.527, 0.418], ["Si", "1a", 0.3709, 0.8157, 0.5566], ["S", "1a", 0.1132, 0.5954, 0.2998], ["S", "1a", 0.2443, 0.1177, 0.5805], ["S", "1a", 0.4237, 0.7284, 0.8695], ["S", "1a", 0.5669, 0.2587, 0.1388], ["S", "1a", 0.6794, 0.8636, 0.4655], ["S", "1a", 0.8668, 0.4395, 0.7527]], "relaxed_in": "r²SCAN", "starting_structure": "a calculated one from the Materials Project"}, "values": {"largest_r_pm_per_V": 4.47, "largest_n3r_pm_per_V": 50.0, "largest_n3r_over_the_permittivity_along_the_field_pm_per_V": 4.53, "of_the_largest_r": {"light_polarised": "at θ = 25° from z and φ = −92° from x", "field": "at θ = 23° from z and φ = −107° from x", "electrons_part_pm_per_V": 2.5, "ions_part_pm_per_V": 1.98, "clamped_permittivity_along_the_field": 11.0, "vibrations_that_give_most": [{"frequency_cm-1": 131, "part_pm_per_V": 0.96, "kinetic_energy": "63% on S and 27% on Ga"}, {"frequency_cm-1": 58, "part_pm_per_V": 0.4, "kinetic_energy": "71% on Ba, 13% on Ga and 13% on S"}]}, "r_pm_per_V": {"r33": -2.91, "r11": -2.71, "r43": 2.13, "r21": 2.08, "r32": 2.01, "r62": 1.98, "r12": -1.91, "r61": -1.7, "r22": -1.7, "r51": 0.95, "r13": 0.72, "r31": 0.7, "r23": -0.54, "r41": 0.54, "r63": 0.52, "r52": 0.49, "r42": -0.4, "r53": 0.36}, "electrons_parts_pm_per_V": {"r33": -1.28, "r11": -1.88, "r43": 1.46, "r21": 1.09, "r32": 1.45, "r62": 1.12}, "ions_parts_pm_per_V": {"r33": -1.63, "r11": -0.83, "r43": 0.68, "r21": 1.0, "r32": 0.56, "r62": 0.86}, "refractive_indices_for_light_polarised": {"at θ = 36° from z and φ = −112° from x": 2.233, "at θ = 89° from z and φ = −21° from x": 2.238, "at θ = 54° from z and φ = 70° from x": 2.294}}, "ground_state": {"method": "r²SCAN", "program": "dft", "energy_above_hull_meV_per_atom": 0, "magnetic_order": "none"}, "notes_on_the_results": {"notes": ["The electrons' response keeps r²SCAN's own gap, which is about 3.6 eV on its k-mesh, though a mesh can miss the band edges. The cell is clamped, as above its acoustic resonances, so the part that a piezoelectric strain adds is left out.", "The product n³r is largest for about the same light and field as r.", "The ratio of n³r to the clamped permittivity along the field is largest for about the same light and field as r."]}, "run_times": {"this_property": ["r²SCAN DFPT Raman tensors and χ⁽²⁾ with their ground state (10 atoms, 3×3×3 k-mesh, 4×4×4 k-mesh for the density and further k-points of its own for the field's response): 6.2 min on 16 vCPUs (Intel Xeon).", "r²SCAN DFPT Γ-point phonons, permittivity and Born charges with their ground state (10 atoms, 48 k-points, further k-points of its own for the field's response): 99 s on 4 vCPUs (Intel Xeon 6975P-C).", "Together these used 1.8 vCPU-hours."]}}